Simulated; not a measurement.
{"formula": "Ti5Au2Si2", "space_group": "Cmce", "property": "relaxed structure and formation energy", "method": {"name": "r²SCAN", "program": "our DFT code", "known_error": "On alloys and other crystals with few anions or none in our tests, it missed measured formation enthalpies by 0.05 eV per atom and volumes by 1.5% on average. Its competing phases and elements may have used any of our builds. Put on one zero, their energies agreed within 0.13 meV per atom in nine of ten, but about one magnetic run in fifty ended in another state."}, "notes": ["A learned potential took the relaxation's first steps, and DFT finished it. No distortion of lower symmetry was looked for, except any that an order of spins or orbitals brings, so the crystal may be unstable against one.", "The values with spin–orbit coupling rest on a further run, with no atom moved. All the others leave it out. In our tests on six compounds, our DFT code and VASP differed by 0.01 eV per atom on average in the coupling's effect on the formation energy.", "The hull is built from a list of measured and predicted phases of these elements, in the same method. Most of those were relaxed by a learned potential and then loosely by DFT, which in a few left the potential's cell as it was.", "In our tests the cohesive energies of 22 transition metals missed by 0.4 eV per atom on average, and a compound carries its elements' errors in proportion.", "The states at the Fermi level are averaged over about 0.1 eV.", "A label such as Ti1 counts that element's sites, in the structure's order.", "The formation energy is relative to ω-Ti (lower in r²SCAN than its usual form), fcc Au and diamond Si.", "Our list of phases has no other structure of this formula, so none was compared."], "structure": {"cell": {"a": 13.925, "b": 6.487, "c": 6.549}, "sites": [["Ti", "4a", 0, 0, 0], ["Ti", "16g", 0.1245, 0.1794, 0.3309], ["Au", "8d", 0.2172, 0, 0], ["Si", "8f", 0, 0.1262, 0.6285]], "relaxed_in": "r²SCAN", "before_relaxation": {"source": "a calculated one from the Alexandria database", "space_group": "Cmce", "cell": {"a": 14.043, "b": 6.506, "c": 6.561}, "sites": [["Ti", "4a", 0, 0, 0], ["Ti", "16g", 0.1236, 0.1789, 0.3299], ["Au", "8d", 0.2179, 0, 0], ["Si", "8f", 0, 0.1264, 0.6284]]}}, "values": {"formation_energy_eV_per_atom": -0.584, "energy_above_hull_meV_per_atom": 87, "cohesive_energy_eV_per_atom": 4.98, "band_gap_eV": 0.0, "states_at_fermi_level_per_eV_per_atom": 0.78, "unenhanced_sommerfeld_coefficient_mJ_per_K2_per_mol_of_atoms": 1.84, "density_g_per_cm3": 7.74, "volume_Å3_per_atom": 16.43, "magnetic_order": "none", "formation_energy_with_spin_orbit_eV_per_atom": -0.603, "band_gap_with_spin_orbit_eV": 0.0, "states_at_fermi_level_with_spin_orbit_per_eV_per_atom": 0.8, "dimensions_of_bonding": 3, "is_polar": false, "nearest_neighbours_Å": {"Si–Si": 2.35, "Ti–Si": 2.52, "Ti–Au": 2.69}, "neighbours": {"Ti1": "4 Si at 2.57 Å, 8 Ti (4 at 2.93 and 4 at 3.01 Å) and 2 Au at 3.03 Å", "Ti2": "3 Si (1 at 2.52, 1 at 2.63 and 1 at 2.65 Å), 3 Au (1 at 2.69, 1 at 2.73 and 1 at 2.78 Å) and 8 Ti at 2.93 to 3.47 Å", "Au": "7 Ti at 2.69 to 3.03 Å", "Si": "1 Si at 2.35 Å and 8 Ti at 2.52 to 2.65 Å"}, "shortest_distances_of_other_pairs_Å": {"Au–Au": 3.37, "Au–Si": 3.97}, "lowest_mixture_of_other_formulas": [{"formula": "Ti5Si3", "space_group": "P6_3/mcm", "share_of_atoms": 0.593, "formation_energy_eV_per_atom": -0.802, "structure_is_from": "the Materials Project"}, {"formula": "TiAu", "space_group": "Pmma", "share_of_atoms": 0.296, "formation_energy_eV_per_atom": -0.478, "structure_is_from": "the Materials Project"}, {"formula": "TiAu2", "space_group": "Cmcm", "share_of_atoms": 0.111, "formation_energy_eV_per_atom": -0.489, "structure_is_from": "our own calculations"}], "energy_above_that_mixture_meV_per_atom": 87}, "notes_on_the_results": {"notes": ["No lower state came from starting with parallel or opposed spins."]}, "run_times": {"relaxation_and_ground_state": ["The learned potential PET-MAD, first guess at the structure, which DFT may not use (18 atoms): 8 s on 4 vCPUs (AMD EPYC).", "Our DFT code, r²SCAN single point, 2 runs (18 atoms): 9 s (120 k-points, light settings) and 27 s (36 k-points, spin-polarised) on 4 vCPUs.", "Our DFT code, r²SCAN single point, 10 runs: from 8 s (18 atoms, 320 k-points) to 39 s (36 atoms, 60 k-points, spin-polarised, light settings) on 16 vCPUs, summing to 3.4 min.", "Our DFT code, r²SCAN relaxation (18 atoms, 144 k-points, 5 steps): 29 s on 16 vCPUs (Intel Xeon).", "Our DFT code, r²SCAN single point with band energies (18 atoms, 144 k-points, bands at 147 k-points): 31 s on 16 vCPUs (Intel Xeon).", "Our DFT code, r²SCAN single point with density of states (18 atoms, 90 k-points, 720-point k-mesh for the density of states): 16 s on 16 vCPUs (AMD EPYC).", "Our DFT code, r²SCAN+SOC single point with density of states (18 atoms, 90 k-points, 720-point k-mesh for the density of states): 90 s on 16 vCPUs (Intel Xeon).", "Together these used 1.7 vCPU-hours."]}}